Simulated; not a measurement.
{"formula": "Zn2OSe", "space_group": "I-42d", "property": "effective masses", "method": {"name": "r²SCAN without spin–orbit coupling or phonons, as the bare bands' conductivity masses, averaged over each edge's carriers at 300 K", "program": "The DFT code and BoltzTraP2 26.3.1", "known_error": "In our tests against HSE06 with spin–orbit coupling, r²SCAN's mean masses were 8% off for the electrons of 12 semiconductors and 13% off for the holes of nine, which were mostly too light."}, "notes": ["A carrier's mass is the harmonic mean over directions.", "The distance to the next band is the least at one k-point, among the states within 0.1 eV of the edge.", "The remaining notes are on the crystal's structure and ground state.", "The gap of an oxide of Zn, Cd, In or tetravalent Sn in r²SCAN is often half the real one."], "structure": {"cell": {"a": 5.092, "c": 10.129}, "sites": [["Zn", "8d", 0.176, 0.25, 0.125], ["O", "4a", 0, 0, 0], ["Se", "4b", 0, 0, 0.5]], "relaxed_in": "r²SCAN", "starting_structure": "a calculated one from the Alexandria database"}, "values": {"electron_mass_mₑ": 0.14, "electron_masses_by_direction_mₑ": {"in the ab plane": 0.15, "along c": 0.13}, "electron_density_of_states_mass_mₑ": 0.14, "effective_density_of_conduction_states_at_300_K_per_cm3": 1.3e+18, "conduction_bottom_at": "Γ", "distance_to_the_next_conduction_band_eV": 2.51, "hole_mass_mₑ": 1.9, "hole_masses_by_direction_mₑ": {"in the ab plane": 4.8, "along c": 0.86}, "hole_density_of_states_mass_mₑ": 5.1, "effective_density_of_valence_states_at_300_K_per_cm3": 2.9e+20, "valence_top_at": "Γ", "distance_to_the_next_valence_band_eV": 0.27}, "ground_state": {"method": "r²SCAN", "program": "dft", "energy_above_hull_meV_per_atom": 102, "magnetic_order": "none"}, "run_times": {"this_property": ["r²SCAN single point with band energies, 5 runs (8 atoms, 75 k-points): from 6 s (bands at 1 k-point) to 32 s (bands at 178 k-points) on 4 vCPUs, summing to 75 s.", "r²SCAN single point with band energies, 2 runs (8 atoms, 75 k-points, bands at 320 k-points): 12 s each on 16 vCPUs (AMD EPYC).", "BoltzTraP2, band interpolation and Boltzmann transport (8 atoms, 4 bands, 472 irreducible k-points): 19 s on 4 vCPUs (Intel Xeon).", "Together these used 13 vCPU-minutes."]}}